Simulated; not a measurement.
{"series": "the step X–H + H′₂ → X–H′ + HH′ (X is the site's own atom), at the dangling bonds in a stack of Si₄O₅N₂ on Si(001)", "what_changes": "the site", "about": "These values are gathered from the members' own records, and the series may have further members that aren't given here. A pair of members is compared in the methods that have both. The methods disagree on it if two put it in opposite orders, each by more than any stated margin, and it's otherwise too close to tell if one is within that margin. Signs are counted likewise. A percentage is null where the mean size is within the margin. Agreement between methods doesn't show that they're right.", "quantities": [{"quantity": "the barrier from the start, in eV", "methods_and_checks": ["Plane-wave PAW DFT, with waves that fade out about a cutoff of 510 eV and end at 561, the one k-point (¼, ¼, ¼) and 0.01 eV of Gaussian smearing. A learned potential proposed each route, and r²SCAN and HSE06 each relaxed its ends and its elastic band, unless a member's note says otherwise. The other hybrids are single points on HSE06's path, and the other functionals on r²SCAN's. Each member has its own lowest route, so the partner atoms can differ, as well as what the series changes. A route has a start and an end. Each is this route's own local minimum, with the reactants or the products side by side, and their lowest form can lie well under it. Against 10 measured activation energies of H₂'s reaction with dangling bonds and of the H's loss, with zero-point terms, HSE06 was 0.35 eV off on average (16% of their size). That missed our marks, but beat predicting no change between like cases. The others' mean misses were: HISS 0.36 eV (17%), r²SCAN 0.39 eV (18%). At the Si and Ge of a channel, its barriers counted from H₂ in the gas were on average 0.33 eV too low (21%), and its energies to free an H atom 0.48 eV too high (18%). Some of the measured barriers count from H₂ dissolved in the oxide, which could move that first error by 0.1 eV (6%) either way. Those are all in Si, SiGe, SiC or SiO₂, and no other material's, passivant's or step's energy was checked."], "members": [{"member": "a dangling bond on N, backed by two Si, at H144, 4.6 Å into the amorphous Si₄O₅N₂ from interface 2, Si(001) under Si₄O₅N₂", "note": "In r²SCAN another route's start, with the reactants placed otherwise, lies 0.09 eV under this one's, so the barrier from there is that much higher.", "HSE06": 3.13, "HISS": 3.39, "r²SCAN": 3.07, "r²SCAN+rVV10": 3.06, "RPBE": 2.94}, {"member": "a dangling bond on N, backed by two Si, at H146, 3.7 Å into the amorphous Si₄O₅N₂ from interface 2, Si(001) under Si₄O₅N₂", "HSE06": 3.35, "HISS": 3.58, "r²SCAN": 3.28, "r²SCAN+rVV10": 3.25, "RPBE": 3.29}, {"member": "a dangling bond on Si, backed by three Si (a centre of the Pb family), at H119, 0.9 Å into the Si from interface 1, Si(001) under Si₄O₅N₂", "HSE06": 2.02, "HISS": 2.23, "r²SCAN": 2.04, "r²SCAN+rVV10": 2.03, "RPBE": 1.84}, {"member": "a dangling bond on Si, backed by three Si (a model of the Pb1 centre), at H122, 1.0 Å into the Si from interface 2, Si(001) under Si₄O₅N₂", "note": "In r²SCAN the program warned that an end may lie above its minimum, which would make the barrier from it too low.", "HSE06": 3.29, "HISS": 3.61, "r²SCAN": 3.23, "r²SCAN+rVV10": 3.19, "RPBE": 3.03}, {"member": "a dangling bond on Si, backed by two N and one O, at H148, 4.1 Å into the amorphous Si₄O₅N₂ from interface 1, Si(001) under Si₄O₅N₂", "HSE06": 1.91, "HISS": 2.05, "r²SCAN": 1.91, "r²SCAN+rVV10": 1.92, "RPBE": 1.87}, {"member": "a dangling bond on Si, backed by two N and one O, at H150, 1.9 Å into the amorphous Si₄O₅N₂ from interface 1, Si(001) under Si₄O₅N₂", "HSE06": 2.76, "HISS": 2.92, "r²SCAN": 2.73, "r²SCAN+rVV10": 2.73, "RPBE": 2.71}], "agreement": {"margin": 0.05, "all methods": {"on_each_member's_sign": {"agree": 6, "disagree": 0}, "on_each_pair's_order": {"agree": 13, "disagree": 0, "too_close_to_tell": 2}}, "HISS against HSE06": {"on_each_member's_sign": {"agree": 6, "disagree": 0}, "on_each_pair's_order": {"agree": 14, "disagree": 0, "too_close_to_tell": 1}, "mean_difference": 0.22, "mean_absolute_difference_as_percent_of_the_mean_size": 8.0, "mean_absolute_difference_in_changes_between_members_as_percent_of_their_mean_size": 10.7}, "r²SCAN against HSE06": {"on_each_member's_sign": {"agree": 6, "disagree": 0}, "on_each_pair's_order": {"agree": 14, "disagree": 0, "too_close_to_tell": 1}, "mean_difference": -0.0333, "mean_absolute_difference_as_percent_of_the_mean_size": 1.5, "mean_absolute_difference_in_changes_between_members_as_percent_of_their_mean_size": 5.8}, "r²SCAN+rVV10 against HSE06": {"on_each_member's_sign": {"agree": 6, "disagree": 0}, "on_each_pair's_order": {"agree": 15, "disagree": 0}, "mean_difference": -0.0467, "mean_absolute_difference_as_percent_of_the_mean_size": 1.9, "mean_absolute_difference_in_changes_between_members_as_percent_of_their_mean_size": 8.1}, "RPBE against HSE06": {"on_each_member's_sign": {"agree": 6, "disagree": 0}, "on_each_pair's_order": {"agree": 14, "disagree": 0, "too_close_to_tell": 1}, "mean_difference": -0.13, "mean_absolute_difference_as_percent_of_the_mean_size": 4.7, "mean_absolute_difference_in_changes_between_members_as_percent_of_their_mean_size": 14.4}}}, {"quantity": "the reverse barrier, in eV", "methods_and_checks": ["Plane-wave PAW DFT, with waves that fade out about a cutoff of 510 eV and end at 561, the one k-point (¼, ¼, ¼) and 0.01 eV of Gaussian smearing. A learned potential proposed each route, and r²SCAN and HSE06 each relaxed its ends and its elastic band, unless a member's note says otherwise. The other hybrids are single points on HSE06's path, and the other functionals on r²SCAN's. Each member has its own lowest route, so the partner atoms can differ, as well as what the series changes. A route has a start and an end. Each is this route's own local minimum, with the reactants or the products side by side, and their lowest form can lie well under it. Against 10 measured activation energies of H₂'s reaction with dangling bonds and of the H's loss, with zero-point terms, HSE06 was 0.35 eV off on average (16% of their size). That missed our marks, but beat predicting no change between like cases. The others' mean misses were: HISS 0.36 eV (17%), r²SCAN 0.39 eV (18%). At the Si and Ge of a channel, its barriers counted from H₂ in the gas were on average 0.33 eV too low (21%), and its energies to free an H atom 0.48 eV too high (18%). Some of the measured barriers count from H₂ dissolved in the oxide, which could move that first error by 0.1 eV (6%) either way. Those are all in Si, SiGe, SiC or SiO₂, and no other material's, passivant's or step's energy was checked."], "members": [{"member": "a dangling bond on N, backed by two Si, at H144, 4.6 Å into the amorphous Si₄O₅N₂ from interface 2, Si(001) under Si₄O₅N₂", "note": "In r²SCAN another route's start, with the reactants placed otherwise, lies 0.09 eV under this one's, so the barrier from there is that much higher.", "HSE06": 3.13, "HISS": 3.38, "r²SCAN": 3.07, "r²SCAN+rVV10": 3.06, "RPBE": 2.94}, {"member": "a dangling bond on N, backed by two Si, at H146, 3.7 Å into the amorphous Si₄O₅N₂ from interface 2, Si(001) under Si₄O₅N₂", "HSE06": 3.19, "HISS": 3.44, "r²SCAN": 3.14, "r²SCAN+rVV10": 3.12, "RPBE": 3.02}, {"member": "a dangling bond on Si, backed by three Si (a centre of the Pb family), at H119, 0.9 Å into the Si from interface 1, Si(001) under Si₄O₅N₂", "HSE06": 1.93, "HISS": 2.1, "r²SCAN": 1.94, "r²SCAN+rVV10": 1.93, "RPBE": 1.82}, {"member": "a dangling bond on Si, backed by three Si (a model of the Pb1 centre), at H122, 1.0 Å into the Si from interface 2, Si(001) under Si₄O₅N₂", "note": "In r²SCAN the program warned that an end may lie above its minimum, which would make the barrier from it too low.", "HSE06": 3.29, "HISS": 3.61, "r²SCAN": 3.23, "r²SCAN+rVV10": 3.19, "RPBE": 3.04}, {"member": "a dangling bond on Si, backed by two N and one O, at H148, 4.1 Å into the amorphous Si₄O₅N₂ from interface 1, Si(001) under Si₄O₅N₂", "HSE06": 3.01, "HISS": 3.16, "r²SCAN": 3.02, "r²SCAN+rVV10": 3.02, "RPBE": 3.09}, {"member": "a dangling bond on Si, backed by two N and one O, at H150, 1.9 Å into the amorphous Si₄O₅N₂ from interface 1, Si(001) under Si₄O₅N₂", "HSE06": 2.78, "HISS": 2.94, "r²SCAN": 2.74, "r²SCAN+rVV10": 2.73, "RPBE": 2.78}], "agreement": {"margin": 0.05, "all methods": {"on_each_member's_sign": {"agree": 6, "disagree": 0}, "on_each_pair's_order": {"agree": 11, "disagree": 2, "too_close_to_tell": 2}}, "HISS against HSE06": {"on_each_member's_sign": {"agree": 6, "disagree": 0}, "on_each_pair's_order": {"agree": 15, "disagree": 0}, "mean_difference": 0.217, "mean_absolute_difference_as_percent_of_the_mean_size": 7.5, "mean_absolute_difference_in_changes_between_members_as_percent_of_their_mean_size": 14.7}, "r²SCAN against HSE06": {"on_each_member's_sign": {"agree": 6, "disagree": 0}, "on_each_pair's_order": {"agree": 14, "disagree": 0, "too_close_to_tell": 1}, "mean_difference": -0.0317, "mean_absolute_difference_as_percent_of_the_mean_size": 1.3, "mean_absolute_difference_in_changes_between_members_as_percent_of_their_mean_size": 7.0}, "r²SCAN+rVV10 against HSE06": {"on_each_member's_sign": {"agree": 6, "disagree": 0}, "on_each_pair's_order": {"agree": 14, "disagree": 0, "too_close_to_tell": 1}, "mean_difference": -0.0467, "mean_absolute_difference_as_percent_of_the_mean_size": 1.7, "mean_absolute_difference_in_changes_between_members_as_percent_of_their_mean_size": 9.6}, "RPBE against HSE06": {"on_each_member's_sign": {"agree": 6, "disagree": 0}, "on_each_pair's_order": {"agree": 11, "disagree": 2, "too_close_to_tell": 2}, "mean_difference": -0.107, "mean_absolute_difference_as_percent_of_the_mean_size": 4.6, "mean_absolute_difference_in_changes_between_members_as_percent_of_their_mean_size": 28.0}}}, {"quantity": "the reaction energy, in eV", "methods_and_checks": ["Plane-wave PAW DFT, with waves that fade out about a cutoff of 510 eV and end at 561, the one k-point (¼, ¼, ¼) and 0.01 eV of Gaussian smearing. A learned potential proposed each route, and r²SCAN and HSE06 each relaxed its ends and its elastic band, unless a member's note says otherwise. The other hybrids are single points on HSE06's path, and the other functionals on r²SCAN's. Each member has its own lowest route, so the partner atoms can differ, as well as what the series changes. A route has a start and an end. Each is this route's own local minimum, with the reactants or the products side by side, and their lowest form can lie well under it. Against 10 measured activation energies of H₂'s reaction with dangling bonds and of the H's loss, with zero-point terms, HSE06 was 0.35 eV off on average (16% of their size). That missed our marks, but beat predicting no change between like cases. The others' mean misses were: HISS 0.36 eV (17%), r²SCAN 0.39 eV (18%). At the Si and Ge of a channel, its barriers counted from H₂ in the gas were on average 0.33 eV too low (21%), and its energies to free an H atom 0.48 eV too high (18%). Some of the measured barriers count from H₂ dissolved in the oxide, which could move that first error by 0.1 eV (6%) either way. Those are all in Si, SiGe, SiC or SiO₂, and no other material's, passivant's or step's energy was checked."], "members": [{"member": "a dangling bond on N, backed by two Si, at H144, 4.6 Å into the amorphous Si₄O₅N₂ from interface 2, Si(001) under Si₄O₅N₂", "note": "In r²SCAN another route's start, with the reactants placed otherwise, lies 0.09 eV under this one's, so the barrier from there is that much higher.", "HSE06": 0.0, "HISS": 0.0, "r²SCAN": 0.0, "r²SCAN+rVV10": 0.0, "RPBE": 0.0}, {"member": "a dangling bond on N, backed by two Si, at H146, 3.7 Å into the amorphous Si₄O₅N₂ from interface 2, Si(001) under Si₄O₅N₂", "HSE06": 0.16, "HISS": 0.14, "r²SCAN": 0.14, "r²SCAN+rVV10": 0.13, "RPBE": 0.27}, {"member": "a dangling bond on Si, backed by three Si (a centre of the Pb family), at H119, 0.9 Å into the Si from interface 1, Si(001) under Si₄O₅N₂", "HSE06": 0.09, "HISS": 0.13, "r²SCAN": 0.11, "r²SCAN+rVV10": 0.1, "RPBE": 0.02}, {"member": "a dangling bond on Si, backed by three Si (a model of the Pb1 centre), at H122, 1.0 Å into the Si from interface 2, Si(001) under Si₄O₅N₂", "note": "In r²SCAN the program warned that an end may lie above its minimum, which would make the barrier from it too low.", "HSE06": 0.0, "HISS": 0.0, "r²SCAN": 0.0, "r²SCAN+rVV10": 0.0, "RPBE": 0.0}, {"member": "a dangling bond on Si, backed by two N and one O, at H148, 4.1 Å into the amorphous Si₄O₅N₂ from interface 1, Si(001) under Si₄O₅N₂", "HSE06": -1.1, "HISS": -1.11, "r²SCAN": -1.1, "r²SCAN+rVV10": -1.1, "RPBE": -1.21}, {"member": "a dangling bond on Si, backed by two N and one O, at H150, 1.9 Å into the amorphous Si₄O₅N₂ from interface 1, Si(001) under Si₄O₅N₂", "HSE06": -0.02, "HISS": -0.02, "r²SCAN": -0.01, "r²SCAN+rVV10": 0.0, "RPBE": -0.07}], "agreement": {"margin": 0.05, "all methods": {"on_each_member's_sign": {"agree": 2, "disagree": 0, "too_close_to_tell": 4}, "on_each_pair's_order": {"agree": 9, "disagree": 0, "too_close_to_tell": 6}}, "HISS against HSE06": {"on_each_member's_sign": {"agree": 3, "disagree": 0, "too_close_to_tell": 3}, "on_each_pair's_order": {"agree": 11, "disagree": 0, "too_close_to_tell": 4}, "mean_difference": 0.00167, "mean_absolute_difference_as_percent_of_the_mean_size": 5.1, "mean_absolute_difference_in_changes_between_members_as_percent_of_their_mean_size": 5.0}, "r²SCAN against HSE06": {"on_each_member's_sign": {"agree": 3, "disagree": 0, "too_close_to_tell": 3}, "on_each_pair's_order": {"agree": 11, "disagree": 0, "too_close_to_tell": 4}, "mean_difference": 0.00167, "mean_absolute_difference_as_percent_of_the_mean_size": 3.6, "mean_absolute_difference_in_changes_between_members_as_percent_of_their_mean_size": 3.5}, "r²SCAN+rVV10 against HSE06": {"on_each_member's_sign": {"agree": 3, "disagree": 0, "too_close_to_tell": 3}, "on_each_pair's_order": {"agree": 11, "disagree": 0, "too_close_to_tell": 4}, "mean_difference": 0.0, "mean_absolute_difference_as_percent_of_the_mean_size": 4.4, "mean_absolute_difference_in_changes_between_members_as_percent_of_their_mean_size": 4.2}, "RPBE against HSE06": {"on_each_member's_sign": {"agree": 2, "disagree": 0, "too_close_to_tell": 4}, "on_each_pair's_order": {"agree": 10, "disagree": 0, "too_close_to_tell": 5}, "mean_difference": -0.02, "mean_absolute_difference_as_percent_of_the_mean_size": 24.8, "mean_absolute_difference_in_changes_between_members_as_percent_of_their_mean_size": 20.5}}}, {"quantity": "the top's height over the separated reactants, with the site neutral, any molecule in the gas and any carrier at the band edge of Si, in eV", "methods_and_checks": ["Plane-wave PAW DFT, with waves that fade out about a cutoff of 510 eV and end at 561, the one k-point (¼, ¼, ¼) and 0.01 eV of Gaussian smearing. A learned potential proposed each route, and r²SCAN and HSE06 each relaxed its ends and its elastic band, unless a member's note says otherwise. The other hybrids are single points on HSE06's path, and the other functionals on r²SCAN's. Each member has its own lowest route, so the partner atoms can differ, as well as what the series changes. A route has a start and an end. Each is this route's own local minimum, with the reactants or the products side by side, and their lowest form can lie well under it. Against 10 measured activation energies of H₂'s reaction with dangling bonds and of the H's loss, with zero-point terms, HSE06 was 0.35 eV off on average (16% of their size). That missed our marks, but beat predicting no change between like cases. The others' mean misses were: HISS 0.36 eV (17%), r²SCAN 0.39 eV (18%). At the Si and Ge of a channel, its barriers counted from H₂ in the gas were on average 0.33 eV too low (21%), and its energies to free an H atom 0.48 eV too high (18%). Some of the measured barriers count from H₂ dissolved in the oxide, which could move that first error by 0.1 eV (6%) either way. Those are all in Si, SiGe, SiC or SiO₂, and no other material's, passivant's or step's energy was checked."], "members": [{"member": "a dangling bond on N, backed by two Si, at H144, 4.6 Å into the amorphous Si₄O₅N₂ from interface 2, Si(001) under Si₄O₅N₂", "note": "In r²SCAN another route's start, with the reactants placed otherwise, lies 0.09 eV under this one's, so the barrier from there is that much higher.", "HSE06": 3.26, "HISS": 3.48, "r²SCAN": 3.13, "r²SCAN+rVV10": 3.02, "RPBE": 3.31}, {"member": "a dangling bond on N, backed by two Si, at H146, 3.7 Å into the amorphous Si₄O₅N₂ from interface 2, Si(001) under Si₄O₅N₂", "HSE06": 3.36, "HISS": 3.57, "r²SCAN": 3.24, "r²SCAN+rVV10": 3.13, "RPBE": 3.4}, {"member": "a dangling bond on Si, backed by three Si (a centre of the Pb family), at H119, 0.9 Å into the Si from interface 1, Si(001) under Si₄O₅N₂", "HSE06": 2.57, "HISS": 2.71, "r²SCAN": 2.54, "r²SCAN+rVV10": 2.42, "RPBE": 2.74}, {"member": "a dangling bond on Si, backed by three Si (a model of the Pb1 centre), at H122, 1.0 Å into the Si from interface 2, Si(001) under Si₄O₅N₂", "note": "In r²SCAN the program warned that an end may lie above its minimum, which would make the barrier from it too low.", "HSE06": 3.79, "HISS": 4.05, "r²SCAN": 3.66, "r²SCAN+rVV10": 3.53, "RPBE": 3.82}, {"member": "a dangling bond on Si, backed by two N and one O, at H148, 4.1 Å into the amorphous Si₄O₅N₂ from interface 1, Si(001) under Si₄O₅N₂", "HSE06": 2.04, "HISS": 2.15, "r²SCAN": 1.97, "r²SCAN+rVV10": 1.88, "RPBE": 2.24}, {"member": "a dangling bond on Si, backed by two N and one O, at H150, 1.9 Å into the amorphous Si₄O₅N₂ from interface 1, Si(001) under Si₄O₅N₂", "HSE06": 2.79, "HISS": 2.93, "r²SCAN": 2.71, "r²SCAN+rVV10": 2.61, "RPBE": 2.9}], "agreement": {"margin": 0.05, "all methods": {"on_each_member's_sign": {"agree": 6, "disagree": 0}, "on_each_pair's_order": {"agree": 15, "disagree": 0}}, "HISS against HSE06": {"on_each_member's_sign": {"agree": 6, "disagree": 0}, "on_each_pair's_order": {"agree": 15, "disagree": 0}, "mean_difference": 0.18, "mean_absolute_difference_as_percent_of_the_mean_size": 6.1, "mean_absolute_difference_in_changes_between_members_as_percent_of_their_mean_size": 9.1}, "r²SCAN against HSE06": {"on_each_member's_sign": {"agree": 6, "disagree": 0}, "on_each_pair's_order": {"agree": 15, "disagree": 0}, "mean_difference": -0.0933, "mean_absolute_difference_as_percent_of_the_mean_size": 3.1, "mean_absolute_difference_in_changes_between_members_as_percent_of_their_mean_size": 6.2}, "r²SCAN+rVV10 against HSE06": {"on_each_member's_sign": {"agree": 6, "disagree": 0}, "on_each_pair's_order": {"agree": 15, "disagree": 0}, "mean_difference": -0.203, "mean_absolute_difference_as_percent_of_the_mean_size": 6.9, "mean_absolute_difference_in_changes_between_members_as_percent_of_their_mean_size": 7.2}, "RPBE against HSE06": {"on_each_member's_sign": {"agree": 6, "disagree": 0}, "on_each_pair's_order": {"agree": 15, "disagree": 0}, "mean_difference": 0.1, "mean_absolute_difference_as_percent_of_the_mean_size": 3.4, "mean_absolute_difference_in_changes_between_members_as_percent_of_their_mean_size": 11.2}}}]}